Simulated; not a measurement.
{"formula": "Y3GaS6", "space_group": "Cmc2_1", "property": "surface energy and band edges", "of": {"face": "(1 1 1)", "terminations": ["S, with S at 0.21 Å and Y at 0.52 Å beneath it as cut", "2 S, with Y at 0.37 Å beneath it as cut"]}, "method": {"name": "r²SCAN on a slab", "program": "dft"}, "notes": ["The cut parts a slightly buckled plane of atoms, and a face that ends in the whole plane can have very different values.", "The cut breaks 12.2 Y–S (2.67 to 3.03 Å) and 2.2 Ga–S (2.28 to 2.31 Å) bonds per nm², for the two new faces together.", "The slab's two sides differ, so its energy and stress are their means, and any pair of numbers is in the order of the terminations.", "The slab is bare and stoichiometric. A learned potential (PET-OMat) chose its cut.", "The remaining notes are on the crystal's structure and ground state.", "The gap in r²SCAN is typically 20 to 30% too narrow, by our tests."], "caution": "Some of these results are doubtful; see the notes after them.", "structure": {"cell": {"a": 10.694, "b": 13.287, "c": 6.451}, "sites": [["Y", "4a", 0, 0.0984, 0], ["Y", "8b", 0.185, 0.4002, 0.0875], ["Ga", "4a", 0, 0.2996, 0.6251], ["S", "4a", 0, 0.2832, 0.2758], ["S", "4a", 0, 0.459, 0.7691], ["S", "8b", 0.1626, 0.03, 0.2928], ["S", "8b", 0.1647, 0.2331, 0.8025]], "relaxed_in": "r²SCAN", "starting_structure": "a calculated one from the Materials Project", "slab": {"atoms": 60, "thickness_A": 15.3, "surface_cell": {"a": 8.53, "b": 10.69, "gamma": 80.2}}}, "values": {"mean_surface_energy_J_per_m2": null, "ionisation_energy_eV": null, "electron_affinity_eV": null}, "ground_state": {"method": "r²SCAN", "program": "dft", "energy_above_hull_meV_per_atom": 0, "magnetic_order": "none"}, "notes_on_the_results": {"notes": ["As cut, the slab has an electric field inside, from a polar cut or from charge that passes between its sides, and it wasn't relaxed. Another termination of this face needn't have one. Such a field tilts a slab's levels, and makes its energy depend on its thickness. So its figures are unreliable, and none is given as a value."], "on_the_method": {"known_error": "None applies, since it gives no value."}}, "run_times": {"this_property": ["The learned potential PET-OMat, first guess at the structure, which DFT may not use (20 atoms): 14 s on 4 vCPUs (Intel Xeon).", "The learned potential PET-OMat, screening and relaxations of candidate slabs, 4 runs (at most 128 atoms): from 67 s (1 face) to 7.2 min (13 faces) on 16 vCPUs, summing to 13 min.", "r²SCAN relaxation in a fixed cell, 8 runs (cell with vacuum): from 19 s (40 atoms, 6 k-points, 4 steps) to 53 s (60 atoms, 6 k-points, 4 steps) on 16 vCPUs, summing to 4.3 min.", "r²SCAN single point, 16 runs: from 12 s (40 atoms, 12 k-points, cell with vacuum) to 8.2 min (200 atoms, 4 k-points, cell with vacuum) on 16 vCPUs, summing to 29 min.", "r²SCAN single point, 8 runs: from 18 s (20 atoms, 32 k-points) to 42 s (40 atoms, 4 k-points, cell with vacuum) on 4 vCPUs, summing to 4.7 min.", "r²SCAN single point (200 atoms, 16 k-points, cell with vacuum): 12 min on 32 vCPUs (AMD EPYC).", "r²SCAN single point with band energies, 4 runs (60 atoms, cell with vacuum): from 41 s (8 k-points, bands at 14 k-points) to 1.8 min (6 k-points, bands at 17 k-points) on 16 vCPUs, summing to 4.6 min.", "r²SCAN single point with band energies, 2 runs (20 atoms, bands at 1 k-point): 8 s (16 k-points) and 12 s (36 k-points) on 4 vCPUs (AMD EPYC).", "HSE06 single point with band energies (20 atoms, 36 k-points, bands at 3 k-points): 22 s on 32 vCPUs (AMD EPYC).", "HSE06 single point, 4 runs (40 atoms, 4 k-points, cell with vacuum): 28 to 92 s each on 16 vCPUs, summing to 3.8 min.", "Together these used 22 vCPU-hours.", "These runs were for 7 cuts of its faces together."]}}